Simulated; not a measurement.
{"formula": "Y2PdSb2", "space_group": "P6_3mc", "property": "orbital make-up of the electronic states", "method": {"name": "r²SCAN+rVV10, with Löwdin's projections of the states", "program": "our DFT code", "known_error": "In our tests on 61 crystals, our DFT code and VASP agreed within 0.05 eV on a centre and 1 point on a share nine times in ten, but another choice of orbitals often changes a share by 10 to 60% of itself, and typically moves a centre by 0.1 eV, or by 0.3 for an early metal's d and 0.7 for a metal's p."}, "notes": ["Our DFT code projects the states on free atoms' orbitals, made orthogonal by Löwdin's method, and our own script averages over energy, so counts and shares are approximate.", "A shell's centre is the mean energy of the middle 80% of its filled states, over all its element's atoms, and its marks are the means around their 10% and 90% points. Its count includes its share of the bonds, so a formally empty shell has one too.", "Energies are from the Fermi level, and states are counted down to −12 eV, or −17 for Y 4d, Sb 5s and Sb 5p. A shell may have gaps between its marks, so its centre is a mean and needn't be a level. Weight in a distant band can pull a mark far out, and the centre too.", "Densities of states are of both spins, and are converged to about 5%, except beside narrow peaks and in dips. Those at the Fermi level are averaged over about 0.1 eV, so beside a steep edge they take in its tail.", "The rest of the states lies in shells that aren't named, such as most elements' outer s, or in no orbital, as between the atoms. Most metals' empty p shells aren't projected on, so their neighbours' counts and shares take in part of that weight.", "The d shell of Y is wide enough to take in part of the neighbours' states, so its weight in the filled states and at the Fermi level can be too high.", "These states are calculated without spin–orbit coupling, which would split Sb 5p."], "values": {"filled_shells": {"Y 4d": {"electrons_per_atom": 2.0, "centre_eV": -3.12, "lower_mark_eV": null, "upper_mark_eV": -1.3}, "Pd 4d": {"electrons_per_atom": 9.3, "centre_eV": -3.87, "lower_mark_eV": -5.1, "upper_mark_eV": -2.1}, "Sb 5s": {"electrons_per_atom": 1.5, "centre_eV": -10.16, "lower_mark_eV": -10.8, "upper_mark_eV": -7.8}, "Sb 5p": {"electrons_per_atom": 3.8, "centre_eV": -3.26, "lower_mark_eV": -5.3, "upper_mark_eV": -1.5}}, "states_at_the_fermi_level_per_eV_per_atom": 0.085, "mean_states_per_eV_per_atom_in_ranges_from_the_fermi_level": {"−1.5 to 0 eV": 0.24, "−0.3 to 0 eV": 0.032, "0 to 0.3 eV": 0.5, "0 to 1.5 eV": 0.51}, "shares_at_the_fermi_level_percent": {"Y 4d": 63, "Sb 5p": 16, "Pd 4d": 13, "the rest": 7}, "states_at_the_fermi_level_per_eV_per_atom_of_its_element": {"Y 4d": 0.13, "Pd 4d": 0.056, "Sb 5s": 0.001, "Sb 5p": 0.035}}, "structure": {"cell": {"a": 4.513, "c": 14.301}, "sites": [["Y", "2b", "1/3", "2/3", 0], ["Y", "2b", "1/3", "2/3", 0.264], ["Pd", "2a", 0, 0, 0.0955], ["Sb", "2a", 0, 0, 0.3877], ["Sb", "2b", "1/3", "2/3", 0.6442]], "relaxed_in": "r²SCAN+rVV10", "starting_structure": "a calculated one, made by putting other elements into a structure from the Materials Project or the Crystallography Open Database and relaxing it with the learned potential PET-OMat"}, "ground_state": {"method": "r²SCAN+rVV10", "program": "our DFT code", "energy_above_hull_meV_per_atom": 42, "magnetic_order": "none"}, "notes_on_the_results": {"notes": ["Part of Y 4d lies far down, among the s bands, which pull its lower mark down to −8.0 eV, so that isn't given as a value.", "Within 1.5 eV of the Fermi level the density of states, per eV and atom and averaged over about 0.1 eV, is highest (0.80) at the upper end of that range. Within 1.5 eV of the Fermi level it is lowest (0.030) at −0.15 eV."]}, "run_times": {"this_property": ["Our DFT code, r²SCAN+rVV10 single point with density of states (10 atoms, 243 k-points, 1,445-point k-mesh for the density of states): 31 s on 16 vCPUs (AMD EPYC)."]}}